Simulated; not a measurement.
{"formula": "PrPt2", "space_group": "Fd-3m", "property": "relaxed structure and ground state", "method": {"name": "optB86b-vdW", "program": "VASP 6.6.1", "in_general": "The crystal is relaxed with density functional theory in VASP, a plane-wave PAW code, using optB86b-vdW, a nonlocal van der Waals functional, with spin. DFT starts from a learned potential's guess (PET-MAD or PET-OMat) where that lies near the starting structure, and from the starting structure too where the guess goes far. A few collinear magnetic orders are tried wherever a moment survives, and the relaxation keeps the starting symmetry unless such an order lowers it. All this is at 0 K, for perfectly ordered crystals, without zero-point energy, spin–orbit coupling or a Hubbard U. VASP gives the energies, forces and stresses, and our own optimiser moves the atoms and the cell, with the stress corrected for the finite cutoff.", "caveats": ["Holding 4f in the core can leave false steps in formation energy against La and Lu, which keep it in the valence. We haven't measured them in optB86b-vdW. A frozen 4f shell overstates the lanthanides' contraction. In our r²SCAN tests against measured cells, insulators' volumes were typically 2% too large with Pr or Nd and 1 to 2% too small with Dy to Tm, against 0.5% too large with Y, La or Lu.", "Our PAW files hold the 4f electrons of Pr in the core, as those of a trivalent ion, so its 4f moments and levels are left out unless a method treats that shell by name."]}, "notes": ["Pr is calculated as trivalent, with its 4f electrons held in the core, so their moment and levels are left out.", "Holding 4f in the core can leave false steps in formation energy against La and Lu, which keep it in the valence. We haven't measured them in optB86b-vdW. A frozen 4f shell overstates the lanthanides' contraction. In our r²SCAN tests against measured cells, insulators' volumes were typically 2% too large with Pr or Nd and 1 to 2% too small with Dy to Tm, against 0.5% too large with Y, La or Lu."], "structure": {"origin_choice": 2, "cell": {"a": 7.779}, "sites": [["Pr", "8a", 0.125, 0.125, 0.125], ["Pt", "16d", 0.5, 0.5, 0.5]], "relaxed_in": "optB86b-vdW", "starting_structure": "a measured one from the Crystallography Open Database", "before_relaxation": {"space_group": "Fd-3m", "origin_choice": 2, "cell": {"a": 7.709}, "sites": [["Pr", "8a", 0.125, 0.125, 0.125], ["Pt", "16d", 0.5, 0.5, 0.5]]}}, "values": {"volume_Å3_per_atom": 19.61, "density_g_per_cm3": 14.99, "formation_energy_eV_per_atom": -1.048, "band_gap_eV": 0.0, "magnetic_order_without_4f_moments": "none"}, "measured": ["Measured at an unlisted temperature: a = 7.709 Å (Cryst. Electr. Field Eff. f-Electron Magn., Proc. 4th Int. Conf. 1981, 13, 1982; COD 1538203). The relaxed volume is 2.8% larger."], "notes_on_the_results": {"notes": ["Relaxed PrPt₂: space group Fd-3m, 6 atoms in the primitive cell, 19.61 Å³ per atom, 14.99 g/cm³", "Neighbours: Pr has 12 Pt at 3.22 Å and 4 Pr at 3.37 Å. Pt has 6 Pt at 2.75 Å and 6 Pr at 3.22 Å [icosahedron].", "Formation energy: −1.048 eV per atom, from double hcp Pr (space group P6_3/mmc) and fcc Pt (space group Fm-3m).", "Magnetism: no moments. No lower state came from starting with parallel spins. Pr's 4f moment is left out, since its 4f electrons are held in the core.", "Band gap (optB86b-vdW): none, so it is a metal. Its electrons could fill whole bands, but these overlap the next by at least 0.74 eV. The density of states at the Fermi level, averaged over about 0.1 eV, is 0.27 per eV per atom."]}, "run_times": {"this_calculation": ["The learned potential PET-OMat, first guess at the structure, which DFT may not use (6 atoms): 7 s on 4 vCPUs (Intel Xeon).", "VASP, optB86b-vdW single point, 4 runs (6 atoms): from 17 s (6×6×6 k-mesh, light settings) to 57 s (6×6×6 k-mesh, spin-polarised, light settings) on 16 vCPUs (AMD EPYC), summing to 2.5 min.", "The learned potential PET-OMat, finite-difference Hessian to precondition DFT's relaxation (6 atoms): 10 s on 4 vCPUs (AMD EPYC).", "VASP, optB86b-vdW relaxation (6 atoms, 6×6×6 k-mesh, 3 steps): 2.9 min on 16 vCPUs (AMD EPYC).", "VASP, optB86b-vdW single point with band energies (6 atoms, 7×7×7 k-mesh, bands at 224 k-points): 79 s on 16 vCPUs (AMD EPYC).", "Together these used 1.8 vCPU-hours."]}}